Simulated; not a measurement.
{"formula": "ThCr2Si2", "space_group": "I4/mmm", "property": "magnetic ground state among collinear orders", "method": {"name": "r²SCAN", "program": "dft", "known_error": "On metals of V to Ni other than oxides and halides in our tests, it told rightly whether a magnet has a net moment or is an antiferromagnet in 82 of 96, made strong magnets' net moments 14% too large on average, and gave moments to 13 of 22 that have no magnetic order. Its competing phases and elements may have used one too. Put on one zero, their energies agreed within 0.13 meV per atom in nine of ten, but about one magnetic run in fifty ended in another state."}, "notes": ["The moments are spins alone, and a site's is that within a sphere whose radius is about 0.4 of its atom's shortest bond.", "The values with spin–orbit coupling rest on a further run, with no atom moved and the spins started along c. All the others leave it out.", "r²SCAN can give a metal moments that are too large, or that the real one lacks, and can choose the wrong order.", "r²SCAN's large moments on Cr made several metals' volumes over 5% too large in our tests."], "caution": "Some of these results are doubtful; see the notes after them.", "structure": {"cell": {"a": 4.141, "c": 10.472}, "sites": [["Th", "2a", 0, 0, 0], ["Cr", "4d", 0, 0.5, 0.25], ["Si", "4e", 0, 0, 0.3845]], "relaxed_in": "r²SCAN", "starting_structure": "a calculated one from the Materials Project"}, "values": {"magnetic_order": "antiferromagnetic", "kind_of_order_is_decided_in_this_method": true, "net_moment_μB_per_formula_unit": 0.0, "site_moments_μB": {"Cr": [3.01, -3.01]}, "with_spin_orbit": {"sizes_of_spin_moments_μB": {"Cr": 3.01}}, "without_it_on_the_same_k_points": {"sizes_of_spin_moments_μB": {"Cr": 3.02}}, "list_of_orders": [{"order": "the ground state's order (spins opposed in all of the Cr–Cr pairs at 2.93 Å and all at 5.17 Å)", "energy_meV_per_magnetic_atom": -299}, {"order": "spins opposed in all of the Cr–Cr pairs at 2.93 Å and none at 5.17 Å", "energy_meV_per_magnetic_atom": -111}, {"order": "spins opposed in half of the Cr–Cr pairs at 2.93 Å and half at 5.17 Å", "energy_meV_per_magnetic_atom": -23}, {"order": "spins opposed in half of the Cr–Cr pairs at 2.93 Å and none at 5.17 Å", "energy_meV_per_magnetic_atom": -4.0}, {"order": "parallel spins", "energy_meV_per_magnetic_atom": 0}]}, "measured": ["The measured magnetic order is antiferromagnetic, at 1.5 K, by neutron diffraction, on a powder (Szytuła et al., Solid State Communications, 2012).", "The measured ordered moment of its Cr atoms is 1.2 ± 0.15 μB, at 1.5 K, by neutron diffraction, on a powder (Szytuła et al., Solid State Communications, 2012).", "A real order can be non-collinear, or repeat over a longer distance than any of the few arrangements that are calculated.", "An ordered moment that is measured by neutrons includes the orbital part, and in an antiferromagnet is lowered by zero-point fluctuations of the spins, while a calculated one is the spin within a sphere."], "ground_state": {"method": "r²SCAN", "program": "dft", "energy_above_hull_meV_per_atom": 0}, "notes_on_the_results": {"notes": ["By their coarse meshes of k-points, the list's energies can be several meV off.", "Spins are opposed in all of the Cr–Cr pairs at 2.93 Å and in none at 4.14 Å. The spins form alternating (101) layers, 1.9 Å apart.", "This is the lowest state found from nine collinear starts. The list's distances and energies, per Cr, are from rougher runs with fewer k-points, on the structure relaxed from parallel spins. With the two compared states relaxed and with the full k-points, this state lies 333 meV per Cr below parallel spins. The list leaves out further states, from +20 up."]}}